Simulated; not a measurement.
{"formula": "LaCuAl", "space_group": "C2/m", "property": "Bader charges", "method": {"name": "r²SCAN, with Bader's analysis of the density", "program": "our DFT code", "known_error": "In our tests on over 100 crystals, our DFT code's and VASP's mean charges of an element differed by 0.01 e in the median, and by about 0.3 e at most, in perchlorates, where our DFT code's match a calculation with all the electrons."}, "notes": ["A Bader charge is not an oxidation state: in a salt it's usually smaller, and in an alloy it also counts how the atoms share the space.", "Our own script averages the atoms' charges, and gives any maximum of the density on a bond between two like atoms of a non-metal or metalloid to those atoms.", "Electrons between the atoms, as in an electride, count as an atom's unless the density has a maximum there."], "values": {"mean_charges_e": {"La": 1.23, "Cu": -1.4, "Al": 0.16}, "mean_basin_volumes_Å3": {"La": 24.3, "Cu": 21.7, "Al": 19.9}}, "structure": {"cell": {"a": 11.327, "b": 4.258, "c": 5.481, "beta": 94.3}, "sites": [["La", "4i", 0.1127, 0, 0.3325], ["Cu", "4i", 0.2141, 0, 0.8693], ["Al", "4i", 0.4017, 0, 0.1552]], "relaxed_in": "r²SCAN", "starting_structure": "a calculated one from the Alexandria database"}, "ground_state": {"method": "r²SCAN", "program": "our DFT code", "energy_above_hull_meV_per_atom": 17, "magnetic_order": "none"}, "notes_on_the_results": {"notes": ["The remaining notes are on the crystal's structure and ground state.", "Another structure of this formula, one built by analogy with a form of PrCuAl, in space group P-62m, lies 17 meV per atom below the crystal."]}, "run_times": {"this_property": ["Our DFT code, r²SCAN single point with Bader charges (6 atoms, 756 k-points): 48 s on 4 vCPUs (Intel Xeon)."]}}